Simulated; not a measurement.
{"formula": "C12H17ClO3", "space_group": "P-1", "property": "orbital make-up of the electronic states", "method": {"name": "r²SCAN+rVV10, with Löwdin's projections of the states", "program": "our DFT code", "known_error": "In our tests on 61 crystals, our DFT code and VASP agreed within 0.05 eV on a centre and 1 point on a share nine times in ten, but another choice of orbitals often changes a share by 10 to 60% of itself, and typically moves a centre by 0.1 eV, or by 0.3 for an early metal's d and 0.7 for a metal's p."}, "notes": ["Our DFT code projects the states on free atoms' orbitals, made orthogonal by Löwdin's method, and our own script averages over energy, so counts and shares are approximate.", "A shell's centre is the mean energy of the middle 80% of its filled states, over all its element's atoms, and its marks are the means around their 10% and 90% points. Its count includes its share of the bonds, so a formally empty shell has one too.", "Energies are from the valence-band top, and states are counted down to −12 eV. A shell may have gaps between its marks, so its centre is a mean and needn't be a level. Weight in a distant band can pull a mark far out, and the centre too.", "The shares of the highest filled and the lowest empty state are means over any states that are degenerate with them. Those within 0.3 eV can differ, since a flatter band nearby can outweigh that state.", "The rest of the states lies in shells that aren't named, such as most elements' outer s, or in no orbital, as between the atoms.", "The remaining notes are on the crystal's structure and ground state.", "In a crystal of molecules, the gap in r²SCAN+rVV10 was typically 35 to 45% narrower than by G₀W₀ in our tests."], "caution": "Some of these results are doubtful; see the notes after them.", "values": {"filled_shells": {"C 2p": {"electrons_per_atom": 2.8, "centre_eV": -4.72, "lower_mark_eV": -8.7, "upper_mark_eV": -1.7}, "H 1s": {"electrons_per_atom": 0.7, "centre_eV": -5.0, "lower_mark_eV": -10.1, "upper_mark_eV": -2.3}, "O 2p": {"electrons_per_atom": 4.7, "centre_eV": -3.47, "lower_mark_eV": -7.3, "upper_mark_eV": -0.2}, "Cl 3p": {"electrons_per_atom": 5.2, "centre_eV": -2.26, "lower_mark_eV": -5.4, "upper_mark_eV": -1.3}}, "shares_within_0.3_eV_of_the_valence_band_top_percent": {"O 2p": 59, "C 2p": 33, "H 1s": 4, "Cl 3p": 1, "the rest": 3}, "shares_within_0.3_eV_of_the_conduction_band_bottom_percent": {"C 2p": 57, "O 2p": 27, "H 1s": 9, "the rest": 7}, "shares_of_the_highest_filled_state_percent": {"O 2p": 57, "C 2p": 34, "H 1s": 5, "Cl 3p": 1, "the rest": 3}, "shares_of_the_lowest_empty_state_percent": {"C 2p": 56, "O 2p": 26, "H 1s": 10, "Cl 3p": 1, "the rest": 7}}, "structure": {"cell": {"a": 7.285, "b": 8.315, "c": 10.743, "alpha": 112.79, "beta": 89.68, "gamma": 110.12}, "sites": [["C", "2i", 0.0496, 0.1481, 0.1965], ["C", "2i", 0.085, 0.8472, 0.1632], ["C", "2i", 0.1228, 0.2269, 0.8043], ["C", "2i", 0.1335, 0.2092, 0.6586], ["C", "2i", 0.1438, 0.908, 0.7482], ["C", "2i", 0.1842, 0.0609, 0.228], ["C", "2i", 0.2175, 0.4397, 0.8936], ["C", "2i", 0.2573, 0.1255, 0.8202], ["C", "2i", 0.2754, 0.8083, 0.7653], ["C", "2i", 0.3062, 0.6668, 0.6385], ["C", "2i", 0.3274, 0.1887, 0.6181], ["C", "2i", 0.4272, 0.182, 0.7401], ["H", "2i", 0.0249, 0.1136, 0.088], ["H", "2i", 0.0783, 0.7957, 0.0523], ["H", "2i", 0.1066, 0.8688, 0.6391], ["H", "2i", 0.1217, 0.5074, 0.8763], ["H", "2i", 0.1743, 0.7852, 0.1967], ["H", "2i", 0.1655, 0.5479, 0.5935], ["H", "2i", 0.2171, 0.1135, 0.339], ["H", "2i", 0.2299, 0.4612, 1.0005], ["H", "2i", 0.2908, 0.0593, 0.5252], ["H", "2i", 0.3226, 0.1044, 0.1886], ["H", "2i", 0.3447, 0.7252, 0.5623], ["H", "2i", 0.3645, 0.5074, 0.8732], ["H", "2i", 0.3814, 0.1052, 0.9707], ["H", "2i", 0.4187, 0.6186, 0.66], ["H", "2i", 0.4145, 0.3048, 0.5923], ["H", "2i", 0.466, 0.68, 0.1934], ["H", "2i", 0.5051, 0.0846, 0.7098], ["O", "2i", 0.01, 0.2153, 0.5872], ["O", "2i", 0.3184, 0.1858, 0.96], ["O", "2i", 0.3527, 0.8456, 0.8787], ["Cl", "2i", 0.1728, 0.4037, 0.2725]], "relaxed_in": "r²SCAN+rVV10", "starting_structure": "a measured one from the Crystallography Open Database"}, "ground_state": {"method": "r²SCAN+rVV10", "program": "our DFT code", "energy_above_hull_meV_per_atom": 150, "magnetic_order": "none"}, "notes_on_the_results": {"notes": ["What a shell has below the lowest energy that is counted, as in the 2s bands of N, O and F, is left out, so its count can be short. That limit may run through a band here, so the marks and centres of H 1s may depend on it.", "The remaining notes are on the crystal's structure and ground state.", "Its volume ends 6% smaller than in the measured structure from which it began. The calculation leaves out thermal and zero-point expansion."]}, "run_times": {"this_property": ["Our DFT code, r²SCAN+rVV10 single point with density of states (66 atoms, 48 k-points, 384-point k-mesh for the density of states): 2.5 min on 16 vCPUs (Intel Xeon)."]}}